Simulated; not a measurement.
{"formula": "CaPd8Cu4", "space_group": "I4/mmm", "property": "orbital make-up of the electronic states", "method": {"name": "r²SCAN, with Löwdin's projections of the states", "program": "our DFT code", "known_error": "In our tests on 61 crystals, our DFT code and VASP agreed within 0.05 eV on a centre and 1 point on a share nine times in ten, but another choice of orbitals often changes a share by 10 to 60% of itself, and typically moves a centre by 0.1 eV, or by 0.3 for an early metal's d and 0.7 for a metal's p."}, "notes": ["Our DFT code projects the states on free atoms' orbitals, made orthogonal by Löwdin's method, and our own script averages over energy, so counts and shares are approximate.", "A shell's centre is the mean energy of the middle 80% of its filled states, over all its element's atoms, and its marks are the means around their 10% and 90% points. Its count includes its share of the bonds, so a formally empty shell has one too.", "Energies are from the Fermi level, and states are counted down to −12 eV. A shell may have gaps between its marks, so its centre is a mean and needn't be a level. Weight in a distant band can pull a mark far out, and the centre too.", "Densities of states are of both spins, and are converged to about 5%, except beside narrow peaks and in dips. Those at the Fermi level are averaged over about 0.1 eV, so beside a steep edge they take in its tail.", "The rest of the states lies in shells that aren't named, such as most elements' outer s, or in no orbital, as between the atoms. Most metals' empty p shells aren't projected on, so their neighbours' counts and shares take in part of that weight.", "The empty d shell of Ca is projected on for the shares, and not for the counts.", "The d shell of Ca is wide enough to take in part of the neighbours' states, so its weight at the Fermi level can be too high."], "structure": {"cell": {"a": 8.874, "c": 4.935}, "sites": [["Ca", "2a", 0, 0, 0], ["Pd", "8i", 0.3497, 0, 0], ["Pd", "8j", 0.2811, 0.5, 0], ["Cu", "8f", 0.25, 0.25, 0.25]], "relaxed_in": "r²SCAN", "starting_structure": "a calculated one from the Alexandria database"}, "values": {"filled_shells": {"Pd 4d": {"electrons_per_atom": 9.5, "centre_eV": -2.35, "lower_mark_eV": -4.2, "upper_mark_eV": -0.5}, "Cu 3d": {"electrons_per_atom": 9.8, "centre_eV": -2.24, "lower_mark_eV": -3.8, "upper_mark_eV": -0.8}}, "states_at_the_fermi_level_per_eV_per_atom": 0.65, "mean_states_per_eV_per_atom_in_ranges_from_the_fermi_level": {"−1.5 to 0 eV": 1.93, "−0.3 to 0 eV": 1.4, "0 to 0.3 eV": 0.36, "0 to 1.5 eV": 0.3}, "shares_at_the_fermi_level_percent": {"Pd 4d": 74, "Cu 3d": 10, "Ca 3d": 1, "the rest": 15}, "states_at_the_fermi_level_per_eV_per_atom_of_its_element": {"Ca 3d": 0.11, "Pd 4d": 0.78, "Cu 3d": 0.21}}, "ground_state": {"method": "r²SCAN", "program": "our DFT code", "energy_above_hull_meV_per_atom": 6, "magnetic_order": "none"}, "notes_on_the_results": {"notes": ["Within 1.5 eV of the Fermi level the density of states, per eV and atom and averaged over about 0.1 eV, is highest (2.46) at −0.75 eV. Within 1.5 eV of the Fermi level it is lowest (0.24) at +0.50 eV."]}, "run_times": {"this_property": ["Our DFT code, r²SCAN single point with density of states, 2 runs (13 atoms, 8×8×8 k-mesh, 15×15×15 k-mesh for the density of states): 76 s each on 16 vCPUs (Intel Xeon).", "Of these, the runs added for the analysis of the shells (methods run: r²SCAN) used 20 vCPU-minutes.", "Of these, the runs added for the analysis of the Fermi level (methods run: r²SCAN) used 20 vCPU-minutes.", "A calculation may also rest on runs that weren't added for it."]}}